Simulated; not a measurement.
{"material": "Cu₃Au(111) on CoSi(110) (FeSi structure)", "family": "metal films on silicides and a germanide", "design": {"metal": "Cu3Au(111)", "substrate": "CoSi(110)"}, "interface": "Cu₃Au(111) on CoSi(110) (FeSi structure)", "metal_structure": "L1₂", "model": "A clean film on a clean face, at 0 K. It is strained to a common cell with at least six of its atoms to a layer, and never to a smaller one or a multiple of that, even where the two lattices match, so it usually meets the face at many different sites. The work of adhesion is the work to part them, or twice the metal's surface energy if that is less. The contact angle follows from it by the Young–Dupré equation.", "method": "r²SCAN+rVV10 with PAW at 450 eV, in the DFT code. The learned potential PET-MAD searched for the face's reconstruction and the film's placing, and DFT relaxed the lowest that it found, with the ceramic's lower half held and the film's outer layers rigid. There is no dipole correction. Each material's crystal and surface energy, and an insulator's band edges, were calculated once beforehand, and aren't among this design's timed runs.", "check_against_measurements": {"summary": "No measurement of wetting was found for these crystals, so the values are unchecked. On insulating oxides and halides, the same method's changes were 0.73 J/m² off, against 0.84 for predicting none.", "properties": {}}, "warnings": ["The film is perfectly ordered, and none of its elements is let gather at a face. Its contact angle is only formal."], "caution": "Some of these results are doubtful; see the notes after them.", "work_of_adhesion_J_per_m2": 2.76, "work_to_part_J_per_m2": 2.76, "work_to_part_before_sides_relax_J_per_m2": 3.25, "work_to_part_by_PET_MAD_J_per_m2": 2.24, "given_back_as_sides_relax_J_per_m2": {"film": 0.41, "ceramic": 0.08}, "contact_angle_degrees": 46, "metal_surface_energy_J_per_m2": 1.63, "ceramic_surface_energy_mean_of_both_faces_J_per_m2": 2.45, "first_layer_above_highest_ceramic_atom_angstrom": 1.61, "first_layer_to_nearest_ceramic_atom": {"Au–Si": {"least_angstrom": 2.4, "mean_angstrom": 2.63, "film_atoms": 5, "film_atoms_near_the_least": 3, "near_means_within_angstrom": 0.35}, "Au–Co": {"least_angstrom": 2.62, "mean_angstrom": 2.8, "film_atoms": 5, "film_atoms_near_the_least": 4, "near_means_within_angstrom": 0.35}, "Cu–Si": {"least_angstrom": 2.27, "mean_angstrom": 2.4, "film_atoms": 15, "film_atoms_near_the_least": 15, "near_means_within_angstrom": 0.35}, "Cu–Co": {"least_angstrom": 2.43, "mean_angstrom": 2.8, "film_atoms": 15, "film_atoms_near_the_least": 9, "near_means_within_angstrom": 0.35}}, "in_the_top_angstrom_of_a_cell_of_the_bare_face": "2 Si and 1 Co", "area_angstrom2": 108.3, "film_principal_strains": [-0.0385, -0.058], "angle_as_laid_between_film_shortest_in_plane_bond_and_face_shortest_repeat_degrees": 29.5, "k_mesh": [3, 2, 1], "crystals": ["CoSi is indexed in P213, with a = 4.376 Å, as DFT relaxed it. It started from the Crystallography Open Database's entry 1010036, which PET-MAD relaxed first.", "Cu₃Au is indexed in Pm-3m, with a = 3.716 Å, as DFT relaxed it. It started from the Crystallography Open Database's entry 9013496, which PET-MAD relaxed first."], "structure_relaxed_by_PET_MAD": {"cell_angstrom": [[0.0, -8.751, 0.0], [12.376, -4.376, 0.0], [0.0, 0.0, 28.256]], "elements": ["Si", "Si", "Si", "Si", "Co", "Co", "Co", "Co", "Si", "Si", "Si", "Si", "Co", "Co", "Co", "Co", "Co", "Co", "Co", "Co", "Co", "Co", "Co", "Co", "Si", "Si", "Si", "Si", "Si", "Si", "Si", "Si", "Si", "Si", "Si", "Si", "Co", "Co", "Co", "Co", "Si", "Si", "Si", "Si", "Co", "Co", "Co", "Co", "Co", "Co", "Co", "Co", "Co", "Co", "Co", "Co", "Si", "Si", "Si", "Si", "Si", "Si", "Si", "Si", "Si", "Si", "Si", "Si", "Co", "Co", "Co", "Co", "Si", "Si", "Si", "Si", "Co", "Co", "Co", "Co", "Co", "Co", "Co", "Co", "Co", "Co", "Co", "Co", "Si", "Si", "Si", "Si", "Si", "Si", "Si", "Si", "Cu", "Cu", "Cu", "Cu", "Cu", "Cu", "Cu", "Cu", "Cu", "Cu", "Cu", "Cu", "Cu", "Cu", "Cu", "Au", "Au", "Au", "Au", "Au", "Cu", "Cu", "Cu", "Cu", "Cu", "Cu", "Cu", "Cu", "Cu", "Cu", "Cu", "Cu", "Cu", "Cu", "Cu", "Au", "Au", "Au", "Au", "Au", "Cu", "Cu", "Cu", "Cu", "Cu", "Cu", "Cu", "Cu", "Cu", "Cu", "Cu", "Cu", "Cu", "Cu", "Cu", "Au", "Au", "Au", "Au", "Au", "Cu", "Cu", "Cu", "Cu", "Cu", "Cu", "Cu", "Cu", "Cu", "Cu", "Cu", "Cu", "Cu", "Cu", "Cu", "Au", "Au", "Au", "Au", "Au"], "positions_angstrom": [[3.229, -6.095, 5.5], [3.229, -1.719, 5.5], [9.417, -6.095, 5.5], [9.417, -10.471, 5.5], [3.77, -8.262, 6.094], [3.77, -3.887, 6.094], [9.958, -8.262, 6.094], [9.958, -3.887, 6.094], [5.653, -7.01, 6.042], [5.653, -2.634, 6.042], [11.842, -7.01, 6.042], [11.842, -11.386, 6.042], [6.121, -4.866, 6.728], [6.121, -9.242, 6.728], [12.31, -4.866, 6.728], [12.31, -9.242, 6.728], [1.581, -7.004, 6.892], [1.581, -2.628, 6.892], [7.77, -7.004, 6.892], [7.77, -11.379, 6.892], [3.983, -6.088, 7.656], [3.983, -1.712, 7.656], [10.171, -6.088, 7.656], [10.171, -10.463, 7.656], [2.087, -4.767, 7.426], [2.087, -9.143, 7.426], [8.275, -4.767, 7.426], [8.275, -9.143, 7.426], [4.647, -8.329, 8.167], [4.647, -3.953, 8.167], [10.835, -8.329, 8.167], [10.835, -3.953, 8.167], [6.216, -6.151, 8.536], [6.216, -10.527, 8.536], [0.028, -1.776, 8.536], [0.028, -6.151, 8.536], [0.666, -8.279, 9.136], [0.666, -3.904, 9.136], [6.854, -8.279, 9.136], [6.854, -3.904, 9.136], [2.506, -6.968, 9.112], [2.506, -2.592, 9.112], [8.694, -6.968, 9.112], [8.694, -11.343, 9.112], [3.094, -4.831, 9.768], [3.094, -9.207, 9.768], [9.282, -4.831, 9.768], [9.282, -9.207, 9.768], [4.652, -7.02, 10.038], [4.657, -2.647, 10.039], [10.833, -7.017, 10.022], [10.834, -11.389, 10.024], [0.892, -6.094, 10.651], [0.89, -1.711, 10.638], [7.076, -6.093, 10.673], [7.073, -10.466, 10.681], [5.233, -4.78, 10.698], [5.23, -9.15, 10.702], [11.411, -4.773, 10.653], [11.412, -9.152, 10.662], [1.533, -8.328, 11.244], [1.531, -3.971, 11.237], [7.715, -8.344, 11.276], [7.721, -3.969, 11.271], [3.097, -6.133, 11.656], [3.101, -1.774, 11.621], [9.293, -6.131, 11.641], [9.29, -10.506, 11.647], [3.741, -8.273, 12.183], [3.754, -3.907, 12.189], [9.938, -8.278, 12.174], [9.944, -3.896, 12.18], [5.642, -6.955, 12.334], [5.653, -2.576, 12.351], [11.814, -6.951, 12.262], [11.821, -11.315, 12.282], [6.202, -4.823, 12.931], [6.174, -9.172, 12.95], [12.353, -4.813, 12.795], [12.357, -9.186, 12.828], [1.571, -7.027, 13.073], [1.563, -2.655, 13.015], [7.819, -7.042, 13.079], [7.818, -11.426, 13.083], [3.945, -6.08, 13.784], [3.922, -1.724, 13.734], [10.223, -6.059, 13.728], [10.2, -10.448, 13.751], [2.032, -4.77, 13.81], [2.001, -9.214, 13.734], [8.329, -4.797, 13.859], [8.305, -9.166, 13.9], [4.373, -8.339, 14.301], [4.561, -3.958, 14.271], [10.807, -8.287, 14.233], [10.846, -3.902, 14.24], [15.13, -13.787, 15.941], [12.527, -18.187, 15.436], [22.447, -18.142, 16.189], [19.952, -13.604, 16.201], [17.561, -18.208, 16.264], [17.528, -13.626, 16.317], [15.056, -18.15, 16.06], [12.558, -13.862, 15.343], [22.376, -22.536, 16.168], [19.946, -18.247, 16.121], [16.286, -20.302, 16.273], [13.951, -16.009, 15.492], [11.235, -11.549, 16.199], [21.253, -20.325, 15.563], [18.578, -15.332, 14.847], [16.448, -15.924, 16.329], [13.763, -11.628, 15.825], [11.432, -15.937, 16.302], [20.951, -15.952, 15.809], [18.694, -20.26, 15.22], [14.894, -16.719, 18.33], [12.464, -12.378, 18.29], [22.326, -21.134, 18.339], [19.862, -16.763, 18.189], [17.413, -12.349, 18.43], [17.396, -16.766, 18.505], [14.885, -12.389, 18.29], [12.451, -16.729, 18.492], [22.327, -16.73, 18.316], [19.853, -21.113, 18.315], [16.095, -14.533, 18.459], [13.662, -18.91, 18.049], [11.221, -14.545, 18.482], [21.107, -14.582, 18.287], [18.636, -18.964, 18.336], [16.12, -18.927, 18.424], [13.628, -14.58, 17.846], [11.23, -10.174, 18.38], [21.115, -18.952, 18.333], [18.637, -14.586, 18.364], [17.404, -15.304, 20.61], [14.929, -19.68, 20.61], [12.454, -15.304, 20.61], [22.355, -15.304, 20.61], [19.88, -19.68, 20.61], [14.929, -15.304, 20.61], [12.454, -10.929, 20.61], [22.355, -19.68, 20.61], [19.88, -15.304, 20.61], [17.404, -19.68, 20.61], [16.167, -17.492, 20.61], [13.692, -13.117, 20.61], [11.216, -17.492, 20.61], [21.117, -17.492, 20.61], [18.642, -13.117, 20.61], [16.167, -13.117, 20.611], [13.692, -17.492, 20.611], [11.216, -13.117, 20.611], [21.117, -21.868, 20.611], [18.642, -17.492, 20.611], [14.929, -13.846, 22.756], [12.454, -18.222, 22.756], [22.355, -18.222, 22.756], [19.88, -13.846, 22.756], [17.404, -18.222, 22.756], [17.404, -13.846, 22.756], [14.929, -18.222, 22.756], [12.454, -13.846, 22.756], [22.355, -22.597, 22.756], [19.88, -18.222, 22.756], [16.167, -20.409, 22.756], [13.692, -16.034, 22.756], [11.216, -11.658, 22.756], [21.117, -20.409, 22.756], [18.642, -16.034, 22.756], [16.167, -16.034, 22.756], [13.692, -11.658, 22.756], [11.216, -16.034, 22.756], [21.117, -16.034, 22.756], [18.642, -20.409, 22.756]]}, "structure_relaxed_by_DFT": {"cell_angstrom": [[0.0, -8.751, 0.0], [12.376, -4.376, 0.0], [0.0, 0.0, 28.256]], "elements": ["Si", "Si", "Si", "Si", "Co", "Co", "Co", "Co", "Si", "Si", "Si", "Si", "Co", "Co", "Co", "Co", "Co", "Co", "Co", "Co", "Co", "Co", "Co", "Co", "Si", "Si", "Si", "Si", "Si", "Si", "Si", "Si", "Si", "Si", "Si", "Si", "Co", "Co", "Co", "Co", "Si", "Si", "Si", "Si", "Co", "Co", "Co", "Co", "Co", "Co", "Co", "Co", "Co", "Co", "Co", "Co", "Si", "Si", "Si", "Si", "Si", "Si", "Si", "Si", "Si", "Si", "Si", "Si", "Co", "Co", "Co", "Co", "Si", "Si", "Si", "Si", "Co", "Co", "Co", "Co", "Co", "Co", "Co", "Co", "Co", "Co", "Co", "Co", "Si", "Si", "Si", "Si", "Si", "Si", "Si", "Si", "Cu", "Cu", "Cu", "Cu", "Cu", "Cu", "Cu", "Cu", "Cu", "Cu", "Cu", "Cu", "Cu", "Cu", "Cu", "Au", "Au", "Au", "Au", "Au", "Cu", "Cu", "Cu", "Cu", "Cu", "Cu", "Cu", "Cu", "Cu", "Cu", "Cu", "Cu", "Cu", "Cu", "Cu", "Au", "Au", "Au", "Au", "Au", "Cu", "Cu", "Cu", "Cu", "Cu", "Cu", "Cu", "Cu", "Cu", "Cu", "Cu", "Cu", "Cu", "Cu", "Cu", "Au", "Au", "Au", "Au", "Au", "Cu", "Cu", "Cu", "Cu", "Cu", "Cu", "Cu", "Cu", "Cu", "Cu", "Cu", "Cu", "Cu", "Cu", "Cu", "Au", "Au", "Au", "Au", "Au"], "positions_angstrom": [[3.229, -6.095, 5.5], [3.229, -1.719, 5.5], [9.417, -6.095, 5.5], [9.417, -10.471, 5.5], [3.77, -8.262, 6.094], [3.77, -3.887, 6.094], [9.958, -8.262, 6.094], [9.958, -3.887, 6.094], [5.653, -7.01, 6.042], [5.653, -2.634, 6.042], [11.842, -7.01, 6.042], [11.842, -11.386, 6.042], [6.121, -4.866, 6.728], [6.121, -9.242, 6.728], [12.31, -4.866, 6.728], [12.31, -9.242, 6.728], [1.581, -7.004, 6.892], [1.581, -2.628, 6.892], [7.77, -7.004, 6.892], [7.77, -11.379, 6.892], [3.983, -6.088, 7.656], [3.983, -1.712, 7.656], [10.171, -6.088, 7.656], [10.171, -10.463, 7.656], [2.087, -4.767, 7.426], [2.087, -9.143, 7.426], [8.275, -4.767, 7.426], [8.275, -9.143, 7.426], [4.647, -8.329, 8.167], [4.647, -3.953, 8.167], [10.835, -8.329, 8.167], [10.835, -3.953, 8.167], [6.216, -6.151, 8.536], [6.216, -10.527, 8.536], [0.028, -1.776, 8.536], [0.028, -6.151, 8.536], [0.666, -8.279, 9.136], [0.666, -3.904, 9.136], [6.854, -8.279, 9.136], [6.854, -3.904, 9.136], [2.506, -6.968, 9.112], [2.506, -2.592, 9.112], [8.694, -6.968, 9.112], [8.694, -11.343, 9.112], [3.094, -4.831, 9.768], [3.094, -9.207, 9.768], [9.282, -4.831, 9.768], [9.282, -9.207, 9.768], [4.649, -7.012, 10.05], [4.655, -2.641, 10.053], [10.831, -7.01, 10.034], [10.832, -11.38, 10.037], [0.895, -6.099, 10.657], [0.893, -1.71, 10.64], [7.075, -6.099, 10.677], [7.074, -10.47, 10.687], [5.227, -4.78, 10.69], [5.226, -9.149, 10.697], [11.407, -4.77, 10.648], [11.409, -9.149, 10.656], [1.527, -8.323, 11.254], [1.526, -3.974, 11.238], [7.707, -8.343, 11.272], [7.715, -3.969, 11.266], [3.074, -6.14, 11.66], [3.089, -1.778, 11.619], [9.278, -6.137, 11.636], [9.283, -10.512, 11.645], [3.721, -8.275, 12.177], [3.738, -3.914, 12.187], [9.919, -8.285, 12.176], [9.928, -3.902, 12.179], [5.629, -6.954, 12.326], [5.648, -2.581, 12.339], [11.812, -6.958, 12.237], [11.822, -11.325, 12.262], [6.194, -4.828, 12.924], [6.154, -9.17, 12.947], [12.34, -4.823, 12.797], [12.342, -9.194, 12.828], [1.553, -7.041, 13.124], [1.551, -2.672, 13.02], [7.807, -7.059, 13.102], [7.817, -11.447, 13.103], [3.936, -6.078, 13.779], [3.908, -1.726, 13.727], [10.222, -6.064, 13.711], [10.214, -10.454, 13.748], [2.012, -4.774, 13.811], [1.979, -9.228, 13.729], [8.318, -4.816, 13.844], [8.292, -9.191, 13.863], [4.369, -8.33, 14.275], [4.564, -3.96, 14.248], [10.798, -8.278, 14.217], [10.836, -3.895, 14.22], [15.11, -13.764, 15.928], [12.494, -18.19, 15.429], [22.42, -18.124, 16.16], [19.932, -13.607, 16.165], [17.531, -18.202, 16.225], [17.506, -13.631, 16.279], [14.996, -18.135, 16.088], [12.541, -13.815, 15.369], [22.353, -22.512, 16.154], [19.918, -18.223, 16.097], [16.261, -20.293, 16.23], [13.91, -15.982, 15.486], [11.181, -11.535, 16.174], [21.237, -20.312, 15.52], [18.566, -15.325, 14.831], [16.421, -15.922, 16.285], [13.72, -11.608, 15.929], [11.401, -15.92, 16.274], [20.926, -15.938, 15.774], [18.691, -20.271, 15.259], [14.912, -16.697, 18.316], [12.461, -12.356, 18.26], [22.328, -21.114, 18.326], [19.869, -16.742, 18.168], [17.422, -12.331, 18.377], [17.41, -16.745, 18.447], [14.892, -12.374, 18.286], [12.456, -16.714, 18.438], [22.321, -16.711, 18.291], [19.861, -21.097, 18.276], [16.103, -14.516, 18.4], [13.68, -18.905, 18.196], [11.223, -14.524, 18.425], [21.106, -14.571, 18.255], [18.649, -18.95, 18.286], [16.147, -18.91, 18.373], [13.632, -14.567, 17.831], [11.226, -10.152, 18.324], [21.118, -18.937, 18.286], [18.64, -14.565, 18.317], [17.415, -15.31, 20.543], [14.939, -19.686, 20.543], [12.464, -15.31, 20.543], [22.365, -15.31, 20.543], [19.89, -19.686, 20.543], [14.939, -15.31, 20.543], [12.464, -10.934, 20.543], [22.365, -19.686, 20.543], [19.89, -15.31, 20.543], [17.415, -19.686, 20.543], [16.177, -17.498, 20.543], [13.702, -13.122, 20.543], [11.226, -17.498, 20.543], [21.128, -17.498, 20.543], [18.652, -13.122, 20.543], [16.177, -13.122, 20.543], [13.702, -17.498, 20.543], [11.226, -13.122, 20.543], [21.128, -21.874, 20.543], [18.652, -17.498, 20.543], [14.939, -13.852, 22.688], [12.464, -18.227, 22.688], [22.365, -18.227, 22.688], [19.89, -13.852, 22.688], [17.415, -18.227, 22.688], [17.415, -13.852, 22.688], [14.939, -18.227, 22.688], [12.464, -13.852, 22.688], [22.365, -22.603, 22.688], [19.89, -18.227, 22.688], [16.177, -20.415, 22.688], [13.702, -16.04, 22.688], [11.226, -11.664, 22.688], [21.128, -20.415, 22.688], [18.652, -16.04, 22.688], [16.177, -16.04, 22.688], [13.702, -11.664, 22.688], [11.226, -16.04, 22.688], [21.128, -16.04, 22.688], [18.652, -20.415, 22.688]]}, "notes_on_the_results": {"known_limit": "The work to part is the strained film's, while the metal's surface energy is the unstrained one. The contact angle, the cap on the work of adhesion and any interface energy therefore mix the two, and may be biased where the strain changes the film's area by over 5%, as it does in this cell. The size of that bias wasn't calculated. ", "warnings": ["The first layer has been pulled out of shape. For 1 of its 15 Cu, the nearest atom of the film's other layers is 3.57 Å away, against 2.58 Å as it was laid. Parting the film just behind that layer wasn't calculated.", "In every placing that PET-MAD tried, some atom left its layer, so this interface is not abrupt."]}, "run_times": ["search of a film's placings with PET-MAD (176 atoms): 224 s on 16 vCPUs (AMD EPYC).", "r²SCAN+rVV10 relaxation of a slab, 5 runs (80 to 176 atoms): 143 to 1,081 s each on 16 vCPUs (AMD EPYC, Intel Xeon)."]}